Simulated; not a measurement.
{"formula": "LiSrVF6", "space_group": "P312", "property": "effective masses", "method": {"name": "r²SCAN+U without spin–orbit coupling or phonons, as the bare bands' conductivity masses, averaged over each edge's carriers at 300 K", "program": "The DFT code and BoltzTraP2 26.3.1"}, "notes": ["A carrier's mass is the harmonic mean over directions.", "The distance to the next band is the least at one k-point, among the states within 0.1 eV of the edge.", "A density-of-states mass is that of one band with both spins which would hold as many carriers.", "The moments are held in their order, which a real crystal may have lost at 300 K. Another order, even of nearly the same energy, can halve or double a heavy mass.", "Values are capped at 50 mₑ. A heavier mass is only rough, and the interpolation's noise can make it far too light.", "These masses can depend strongly on the U, and with the same U two codes differed by a quarter in one of our tests. Real carriers in such a crystal may hop as small polarons, which are left out.", "The remaining notes are on the crystal's structure and ground state.", "In our tests on five chlorides and bromides, the gap in r²SCAN with a U was up to 1.5 eV too narrow. We have tested no fluoride, whose gap may be several eV too narrow.", "r²SCAN+U can choose the wrong magnetic order, or give one to a crystal that really has none."], "caution": "Some of these results are doubtful; see the notes after them.", "structure": {"cell": {"a": 5.197, "c": 5.231}, "sites": [["Li", "1a", 0, 0, 0], ["Sr", "1d", "1/3", "2/3", 0.5], ["V", "1e", "2/3", "1/3", 0], ["F", "6l", 0.3461, 0.0369, 0.791]], "relaxed_in": "r²SCAN+U (U = 1 eV on V)", "starting_structure": "a calculated one from the Alexandria database"}, "values": {"electron_mass_mₑ": "over 50", "electron_masses_by_direction_mₑ": {"in the ab plane": "over 50", "along c": 49}, "electron_density_of_states_mass_mₑ": 20, "effective_density_of_conduction_states_at_300_K_per_cm3": 2.3e+21, "conduction_bottom_at": "Γ", "distance_to_the_next_conduction_band_of_its_spin_eV": 2.17, "distance_to_the_conduction_bottom_of_the_other_spin_eV": 1.24, "hole_mass_mₑ": "over 50", "hole_masses_by_direction_mₑ": {"in the ab plane": "over 50", "along c": 49}, "hole_density_of_states_mass_mₑ": 24, "effective_density_of_valence_states_at_300_K_per_cm3": 3e+21, "valence_top_at": "M", "distance_to_the_next_valence_band_of_its_spin_eV": 0.0, "distance_to_the_valence_top_of_the_other_spin_eV": "over 3"}, "ground_state": {"method": "r²SCAN+U", "program": "dft", "energy_above_hull_meV_per_atom": 10, "magnetic_order": "ferromagnetic", "kind_of_order_is_decided_in_this_method": false}, "notes_on_the_results": {"notes": ["Electrons, whose edge lies at Γ: 320 mₑ in the ab plane and 48.6 along c, with a harmonic mean of 110. Their density-of-states mass, that of one band with both spins which would hold as many carriers as all their valleys do, is 20.1 mₑ. At the edge's own wavevector, the next band of its spin lies 2.38 eV higher. Among the states within 0.1 eV of the edge, that vertical distance falls to about 2.17 eV. The other spin's edge lies about 1.24 eV higher.", "Holes, whose edge lies at M: 68 mₑ in the ab plane and 48.9 along c, with a harmonic mean of 60. Their density-of-states mass, that of one band with both spins which would hold as many carriers as all their valleys do, is 24.1 mₑ. At the edge's own wavevector, the next band of its spin lies 0.10 eV lower. Among the states within 0.1 eV of the edge, that vertical distance falls to zero. The other spin's edge lies about 3.60 eV lower.", "The gap of these bands, 1.87 eV, is well under HSE06's, 3.70, but HSE06 can overstate the gaps of such compounds, so either may be the nearer.", "A check of the slopes at some points suggests that the interpolation makes the holes about 8% too heavy.", "The remaining notes are on the crystal's structure and ground state.", "The magnetic order is undecided, since the lowest states are too close to rank with confidence.", "The gap depends on the order: in r²SCAN+U and on the same k-points, another state, with opposed spins and no net moment, has a gap that is 0.05 eV wider."], "on_the_method": {"known_error": "We have no test on magnets or on bands as narrow as its electrons' and holes', whose masses depend strongly on the functional and the U, and whose real carriers often hop as small polarons."}}, "run_times": {"this_property": ["r²SCAN+U single point with band energies, 3 runs (9 atoms, 384 k-points, spin-polarised): from 8 s (bands at 65 k-points) to 52 s (bands at 320 k-points) on 16 vCPUs, summing to 89 s.", "r²SCAN+U single point with band energies (9 atoms, 384 k-points, bands at 40 k-points, spin-polarised): 56 s on 4 vCPUs (Intel Xeon).", "BoltzTraP2, band interpolation and Boltzmann transport (9 atoms, 3 bands, 65 irreducible k-points): 3 s on 4 vCPUs (AMD EPYC).", "Together these used 28 vCPU-minutes."]}}